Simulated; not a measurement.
{"formula": "Rb3YF7", "space_group": "Cm", "property": "magnetic ground state among collinear orders", "method": {"name": "r²SCAN", "program": "dft", "known_error": "On insulators without a U in our tests, it told rightly whether a magnet has a net moment or is an antiferromagnet in 124 of 135, missed measured ordered moments by 0.4 μB on average, and gave an order to 9 of 22 that really have none. Its competing phases and elements may have used any of our builds. Put on one zero, their energies agreed within 0.13 meV per atom in nine of ten, but about one magnetic run in fifty ended in another state."}, "notes": ["The moments are spins alone, and a site's is that within a sphere whose radius is about 0.4 of its atom's shortest bond.", "A label such as F4 counts that element's sites, in the structure's order.", "Where the moments lie on non-metals, the gap in r²SCAN can be far narrower than a hybrid functional's."], "caution": "Some of these results are doubtful; see the notes after them.", "structure": {"cell": {"a": 9.327, "b": 9.822, "c": 6.377, "beta": 131.37}, "sites": [["Rb", "2a", 0, 0, 0], ["Rb", "4b", 0.0399, 0.2641, 0.5366], ["Y", "2a", 0.4777, 0, 0.9791], ["F", "2a", 0.1935, 0, 0.5693], ["F", "2a", 0.3608, 0, 0.1805], ["F", "2a", 0.6479, 0, 0.8609], ["F", "4b", 0.246, 0.4014, 0.409], ["F", "4b", 0.4421, 0.2209, 0.9204]], "relaxed_in": "r²SCAN", "starting_structure": "a calculated one from the Alexandria database"}, "values": {"magnetic_order": "ferromagnetic", "kind_of_order_is_decided_in_this_method": false, "net_moment_μB_per_formula_unit": 1.0, "magnetisation_T": 0.053, "site_moments_μB": {"F4": 0.47}}, "ground_state": {"method": "r²SCAN", "program": "dft", "energy_above_hull_meV_per_atom": 41}, "notes_on_the_results": {"notes": ["The lowest orders that were compared lie within 1 meV per magnetic atom of each other, so in this method the crystal would order only below about 10 K, if at all, unless other pairs of spins couple more strongly.", "The crystal's relaxation moved far from the starting structure.", "The magnetic order is undecided, since the lowest states are too close to rank with confidence. One of them has opposed spins and no net moment, and the values are for another.", "This is the lowest state found from 16 collinear starts. With the full k-points, and relaxed only where that promised a gain, the best other state, in which the share of F4–F4 pairs that are opposed is all at 5.53 Å, none at 5.65 Å and all at 6.38 Å, lies within 0.1 meV per magnetic atom of it. The gap depends on the order: in r²SCAN and on the same k-points, another state, with opposed spins and no net moment, has a gap that is 0.07 eV wider. The atoms that count as magnetic here are 2/7 of the F."]}}